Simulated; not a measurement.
{"formula": "Y5Ru4Pt", "space_group": "P4/mmm", "property": "optical response and colour of a metal", "method": {"name": "r²SCAN", "program": "dft", "known_error": "In our tests on 21 metals, its reflectance near 633 nm missed the measured one by 4 percentage points in the median, but by 19 to 28 in copper, TiN and AuAl₂, and in an earlier test by 38 in VN."}, "notes": ["The spectrum is that of independent particles, without local fields or spin–orbit coupling. The free electrons' damping isn't calculated, but taken as 0.1 eV. The transitions between bands are smeared by 0.1 eV, and their lifetimes, which would smooth peaks and dips, are left out.", "A reflectance is a flat surface's at normal incidence, and the colour is that of its mirror reflection in daylight. They and ε are means over polarisations. The film is free-standing and has that mean ε, and the sunlight is AM1.5G. The sphere is far smaller than the wavelength, and a value for a range is a mean over photon energy. The dip is the lowest clear local minimum from 390 to 750 nm, and its place is only rough.", "The lowest plasmon is taken as the first energy at which ε₁ rises through zero with an ε₂ under 2, or under 5 if that zero is sharp. The strongest peak of energy loss can lie far higher. Over 8 eV ε₁ often grazes zero, so the plasmon can be many eV wide, and another zero could have counted. Its energy hasn't been tested against measurement."], "structure": {"cell": {"a": 3.42, "c": 16.929}, "sites": [["Y", "1a", 0, 0, 0], ["Y", "2g", 0, 0, 0.1988], ["Y", "2g", 0, 0, 0.3964], ["Ru", "2h", 0.5, 0.5, 0.0999], ["Ru", "2h", 0.5, 0.5, 0.3009], ["Pt", "1d", 0.5, 0.5, 0.5]], "relaxed_in": "r²SCAN", "starting_structure": "a calculated one from the Alexandria database"}, "values": {"unscreened_plasma_energy_of_free_electrons_eV": 5.36, "least_unscreened_plasma_energy_over_polarisations_eV": 5.22, "polarisation_of_plasmon_and_onset": "none, as they are those of the mean ε", "lowest_plasmon_eV": 11.59, "interband_onset_eV": null, "reflectance_percent": {"450 nm": 37, "550 nm": 46, "633 nm": 54, "650 nm": 55}, "permittivity_at_633_nm": {"ε1": -3.6, "ε2": 13}, "dip_in_reflectance": {"wavelength_nm": 450, "reflectance_percent": 37}, "interband_ε2": {"0.5 eV": 50, "0.75 eV": 25, "1 eV": 19, "1.25 eV": 20, "1.5 eV": 17, "2 eV": 12, "3 eV": 11, "5 eV": 9.4}, "plasmonic_quality_−ε1/ε2_at_633_nm": 0.28, "colour_CIELAB": {"L*": 74, "a*": 4, "b*": 10, "C*": 11}, "sunlight_absorbed_by_an_opaque_piece_percent": 40, "daylight_through_a_10_nm_film_percent": 37, "width_of_hyperbolic_range_eV": 0.0, "absorption_of_a_small_sphere_in_water_um2_per_um3": {"400 to 700 nm": 20, "700 to 1350 nm": 6.6}, "mean_interband_ε2_from_800_to_2500_nm": 23}, "ground_state": {"method": "r²SCAN", "program": "dft", "energy_above_hull_meV_per_atom": 19, "magnetic_order": "none"}, "notes_on_the_results": {"notes": ["The free electrons' plasma energy is 5.36 eV (5.4 across c and 5.2 along c). The mean ε₁ first rises through zero at 2.42 eV, but with an ε₂ of 9.9 that is too damped to count as a plasmon. The lowest zero that is sharp, or has little loss, is the plasmon at 11.59 eV.", "Up to 8 eV, the mean ε₂ of the transitions between bands has a local peak of 16 at 4.3 eV. It is already over 1 at 0.3 eV, the lowest energy that is looked at, so no onset is given. A clear window, in which it stays under 1 just above the plasmon, is looked for only where the plasmon lies under 5 eV.", "At 633 nm, depending on the polarisation, it reflects 52% across c and 60% along c, a contrast of 8 points.", "The absorption of a small sphere of it in water has no strong, clear peak between 0.5 and 5 eV, but rises to 57 μm² per μm³ by 5 eV. The sphere's plasmon needs ε₁ near −3.5 and a small ε₂.", "From 2.29 eV to 2.48 eV, ε₁ is negative for one polarisation and positive for another. But to count as hyperbolic it has to be larger in size than ε₂ in both, and no such range is 0.05 eV wide. Within that stretch it comes nearest at 2.36 eV, where ε is −1.3 + 11i across c and 0.88 + 7.7i along c."]}, "run_times": {"this_property": ["r²SCAN single point with independent-particle optics (10 atoms, 324 k-points, 162-point k-mesh for the optics, 178 bands, k·p interpolation between the k-points): 1.8 min on 4 vCPUs (AMD EPYC)."]}}